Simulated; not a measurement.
{"formula": "Y3MgSc3S8", "space_group": "R-3m", "property": "relaxed structure and formation energy", "method": {"name": "r²SCAN", "program": "dft", "known_error": "On compounds other than oxides and halides in our tests, it missed measured formation enthalpies by 0.06 eV per atom and volumes by 1.6% on average. Its competing phases and elements may have used any of our builds. Put on one zero, their energies agreed within 0.13 meV per atom in nine of ten, but about one magnetic run in fifty ended in another state."}, "notes": ["A learned potential took the relaxation's first steps, and DFT finished it. No distortion of lower symmetry was looked for, except any that an order of spins or orbitals brings, so the crystal may be unstable against one.", "The hull is built from a list of measured and predicted phases of these elements, in the same method. Most of those were relaxed by a learned potential and then loosely by DFT, which in a few left the potential's cell as it was.", "In our tests the cohesive energies of 22 transition metals missed by 0.4 eV per atom on average, and a compound carries its elements' errors in proportion.", "The states at the Fermi level are averaged over about 0.1 eV.", "A label such as S1 counts that element's sites, in the structure's order.", "Our list of phases has no other structure of this formula, so none was compared."], "structure": {"cell": {"a": 7.533, "c": 18.668}, "sites": [["Y", "9d", 0.5, 0, 0.5], ["Mg", "3a", 0, 0, 0], ["Sc", "9e", 0.5, 0, 0], ["S", "6c", 0, 0, 0.2552], ["S", "18h", 0.1661, 0.8339, 0.0779]], "relaxed_in": "r²SCAN", "before_relaxation": {"source": "a calculated one from the Alexandria database", "space_group": "R-3m", "cell": {"a": 7.551, "c": 18.719}, "sites": [["Y", "9d", 0.5, 0, 0.5], ["Mg", "3a", 0, 0, 0], ["Sc", "9e", 0.5, 0, 0], ["S", "6c", 0, 0, 0.2554], ["S", "18h", 0.1665, 0.8335, 0.0779]]}}, "values": {"formation_energy_eV_per_atom": -2.181, "energy_above_hull_meV_per_atom": 17, "cohesive_energy_eV_per_atom": 5.5, "band_gap_eV": 0.0, "states_at_fermi_level_per_eV_per_atom": 0.29, "unenhanced_sommerfeld_coefficient_mJ_per_K2_per_mol_of_atoms": 0.68, "density_g_per_cm3": 3.71, "volume_Å3_per_atom": 20.38, "magnetic_order": "none", "dimensions_of_bonding": 3, "is_polar": false, "nearest_neighbours_Å": {"Mg–S": 2.61, "Sc–S": 2.62, "Y–S": 2.73}, "neighbours": {"Y": "6 S at 2.73 Å [YS₆ octahedron, angles 87 to 93°]", "Mg": "6 S at 2.61 Å [MgS₆ octahedron]", "Sc": "6 S at 2.62 Å [ScS₆ octahedron]", "S1": "3 Sc at 2.62 Å and 3 Y at 2.73 Å", "S2": "1 Mg at 2.61 Å, 2 Sc at 2.62 Å and 2 Y at 2.73 Å"}, "shortest_distances_of_other_pairs_Å": {"Y–Y": 3.77, "Mg–Sc": 3.77, "Sc–Sc": 3.77, "Y–Mg": 3.8, "Y–Sc": 3.8}, "lowest_mixture_of_other_formulas": [{"formula": "Y6ScS8", "space_group": "Fm-3m", "share_of_atoms": 0.5, "formation_energy_eV_per_atom": -2.326, "structure_is_from": "Alexandria"}, {"formula": "Sc5S6", "space_group": "C2/m", "share_of_atoms": 0.367, "formation_energy_eV_per_atom": -2.213, "structure_is_from": "Alexandria"}, {"formula": "MgS", "space_group": "Fm-3m", "share_of_atoms": 0.133, "formation_energy_eV_per_atom": -1.677, "structure_is_from": "the Materials Project"}], "energy_above_that_mixture_meV_per_atom": 17}, "notes_on_the_results": {"notes": ["Through its 6 S, Y shares edges with 4 Y, 2 Mg and 4 Sc, and corners with 6 Sc. Through its 6 S, Mg shares edges with 6 Y and 6 Sc. Through its 6 S, Sc shares edges with 4 Y, 2 Mg and 4 Sc, and corners with 6 Y.", "The formation energy is relative to hcp Y (ferromagnetic in r²SCAN, unlike the real metal; the moments lower that metal by about 40 meV per Y atom), hcp Mg, hcp Sc (ferromagnetic in r²SCAN, unlike the real metal; the moments lower that metal by about 40 meV per Sc atom) and orthorhombic S₈.", "No lower state came from starting with parallel or opposed spins."]}, "run_times": {"relaxation_and_ground_state": ["The learned potential PET-MAD, first guess at the structure, which DFT may not use (15 atoms): 11 s on 4 vCPUs (AMD EPYC).", "r²SCAN single point, 6 runs (15 atoms): from 7 s (5×5×5 k-mesh, light settings) to 16 s (5×5×5 k-mesh, spin-polarised, light settings) on 4 vCPUs (AMD EPYC), summing to 69 s.", "r²SCAN single point, 6 runs: from 8 s (15 atoms, 7×7×7 k-mesh) to 32 s (30 atoms, 64 k-points, spin-polarised, light settings) on 16 vCPUs (AMD EPYC), summing to 1.9 min.", "r²SCAN relaxation (15 atoms, 5×5×5 k-mesh, 5 steps): 8 s on 16 vCPUs (AMD EPYC).", "r²SCAN single point with band energies (15 atoms, 196 k-points, bands at 101 k-points): 11 s on 16 vCPUs (AMD EPYC).", "Together these used 41 vCPU-minutes."]}}